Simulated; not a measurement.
{"formula": "Ba3MgNb2O9", "space_group": "P-3m1", "property": "relaxed structure and ground state", "method": {"name": "PBE0", "program": "dft", "in_general": "The crystal is relaxed with density functional theory in a plane-wave PAW code, using PBE0, a hybrid functional with a quarter of exact exchange, with spin. DFT starts from a learned potential's guess (PET-MAD or PET-OMat) where that lies near the starting structure, and from the starting structure too where the guess goes far. A few collinear magnetic orders are tried wherever a moment survives, and the relaxation keeps the starting symmetry unless such an order lowers it. All this is at 0 K, for perfectly ordered crystals, without zero-point energy, spin–orbit coupling, a Hubbard U or long-range dispersion forces. Here r²SCAN relaxes each crystal first and searches its magnetic orders. PBE0 then relaxes it again on a coarser k-mesh, and its energy is corrected to the usual mesh by the change that r²SCAN shows between the two. In HSE06, where we tested it, that leaves an error of about 2 meV per atom in an insulator, and up to 20 in a metal. Where both functionals give a crystal no moments and a gap of over 0.15 eV, and r²SCAN shows that the coarser mesh displaces its structure, that is corrected in the same way."}, "structure": {"cell": {"a": 5.769, "c": 7.082}, "sites": [["Ba", "1a", 0, 0, 0], ["Ba", "2d", "1/3", "2/3", 0.3329], ["Mg", "1b", 0, 0, 0.5], ["Nb", "2d", "1/3", "2/3", 0.8214], ["O", "3e", 0.5, 0, 0], ["O", "6i", 0.1725, 0.8275, 0.6755]], "relaxed_in": "PBE0", "starting_structure": "a measured one from the Crystallography Open Database", "before_relaxation": {"space_group": "P-3m1", "cell": {"a": 5.775, "c": 7.088}, "sites": [["Ba", "1a", 0, 0, 0], ["Ba", "2d", "1/3", "2/3", 0.3319], ["Mg", "1b", 0, 0, 0.5], ["Nb", "2d", "1/3", "2/3", 0.8208], ["O", "3e", 0.5, 0, 0], ["O", "6i", 0.1706, 0.8294, 0.6743]]}}, "values": {"volume_Å3_per_atom": 13.61, "density_g_per_cm3": 6.23, "formation_energy_eV_per_atom": -3.054, "band_gap_eV": 5.12, "least_direct_gap_eV": 5.33, "magnetic_order": "none"}, "measured": ["Measured at an unlisted temperature: a = 5.775 Å and c = 7.088 Å (Lufaso, Chemistry of Materials, 2004; COD 4000398). The relaxed volume is 0.3% smaller. In the measured cell, the relaxed fractional coordinates put every atom within 0.03 Å of its measured place."], "notes_on_the_results": {"notes": ["Relaxed Ba₃MgNb₂O₉: space group P-3m1, 15 atoms in the primitive cell, 13.61 Å³ per atom, 6.23 g/cm³", "Neighbours: Ba1 has 12 O (6 at 2.87 and 6 at 2.88 Å) [BaO₁₂ cuboctahedron]. Ba2 has 12 O (9 at 2.89 and 3 at 2.91 Å) [BaO₁₂ cuboctahedron]. Mg has 6 O at 2.12 Å [MgO₆ octahedron]. Nb has 6 O (3 at 1.91 and 3 at 2.09 Å) [NbO₆ octahedron, angles 87 to 94°]. O1 has 2 Nb at 2.09 Å (180° apart) and 4 Ba (2 at 2.88 and 2 at 2.89 Å). O2 has 1 Nb at 1.91 Å, 1 Mg at 2.12 Å and 4 Ba (1 at 2.87, 2 at 2.89 and 1 at 2.91 Å). The shortest Ba–Nb distance is 3.46 Å and Ba–Mg 3.53 Å.", "Formation energy: −3.054 eV per atom, from bcc Ba (space group Im-3m), hcp Mg (space group P6_3/mmc), bcc Nb (space group Im-3m) and O₂ molecules.", "Magnetism: no moments.", "r²SCAN had relaxed the crystal to 13.72 Å³ per atom.", "Band gap (PBE0): 5.12 eV, indirect, from A to Γ. The least direct gap is 5.33 eV, at a point near k = (0, 0, 0.1). On this structure r²SCAN's gap is 3.38 eV, and its least direct gap is 3.57 eV. Here k is in the reciprocal axes of the conventional cell."]}, "run_times": {"this_calculation": ["r²SCAN single point, 4 runs (15 atoms): from 6 s (18 k-points) to 15 s (243 k-points) on 4 vCPUs (Intel Xeon), summing to 44 s.", "r²SCAN relaxation (15 atoms, 4×4×4 k-mesh, 5 steps): 13 s on 4 vCPUs (Intel Xeon).", "PBE0 relaxation (15 atoms, 18 k-points, 6 steps): 29 s on 16 vCPUs (Intel Xeon).", "r²SCAN single point with band energies, 3 runs (15 atoms, 4×4×4 k-mesh): from 6 s (bands at 6 k-points) to 12 s (bands at 39 k-points) on 4 vCPUs (Intel Xeon), summing to 26 s.", "PBE0 single point with band energies (15 atoms, 36 k-points, bands at 2 k-points): 11 s on 16 vCPUs (AMD EPYC).", "Together these used 16 vCPU-minutes."]}}